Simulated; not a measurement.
{"formula": "KHgRu2O8", "space_group": "P-1", "property": "magnetic ground state among collinear orders", "method": {"name": "r²SCAN", "program": "dft", "known_error": "On insulators without a U in our tests, it told rightly whether a magnet has a net moment or is an antiferromagnet in 124 of 135, missed measured ordered moments by 0.4 μB on average, and gave an order to 9 of 22 that really have none. Its competing phases and elements may have used any of our builds. Put on one zero, their energies agreed within 0.13 meV per atom in nine of ten, but about one magnetic run in fifty ended in another state."}, "notes": ["The moments are spins alone, and a site's is that within a sphere whose radius is about 0.4 of its atom's shortest bond. That holds only a third to three quarters of a 4d or 5d ion's spin.", "A label such as O2 counts that element's sites, in the structure's order.", "The values with spin–orbit coupling rest on a further run, with no atom moved and the spins started along c. All the others leave it out.", "The magnetic orders were compared without spin–orbit coupling, which is strong on Ru, and can change which is lowest."], "caution": "Some of these results are doubtful; see the notes after them.", "values": {"magnetic_order": "antiferromagnetic", "kind_of_order_is_decided_in_this_method": true, "net_moment_μB_per_formula_unit": 0.0, "site_moments_μB": {"Ru": [0.41, -0.41], "O2": [0.17, -0.17], "O3": [0.04, -0.04], "O1": [0.04, -0.04], "O4": [0.04, -0.04]}, "with_spin_orbit": {"sizes_of_spin_moments_μB": {"Ru": 0.41, "O": {"from": 0.03, "to": 0.17}}}, "without_it_on_the_same_k_points": {"sizes_of_spin_moments_μB": {"Ru": 0.41, "O": {"from": 0.04, "to": 0.17}}}, "list_of_orders": [{"order": "the ground state's order (spins opposed in half of the Ru–Ru pairs at 4.14 Å, all at 4.47 Å and none at 5.82 Å)", "energy_meV_per_magnetic_atom": -50}, {"order": "spins opposed in half of the Ru–Ru pairs at 4.14 Å, all at 4.47 Å and all at 5.82 Å", "energy_meV_per_magnetic_atom": -50}, {"order": "spins opposed in all of the Ru–Ru pairs at 4.14 Å, none at 4.47 Å and all at 5.82 Å", "energy_meV_per_magnetic_atom": -29}, {"order": "spins opposed in all of the Ru–Ru pairs at 4.14 Å, none at 4.47 Å and none at 5.82 Å", "energy_meV_per_magnetic_atom": -28}, {"order": "parallel spins (0.2 μB on Ru)", "energy_meV_per_magnetic_atom": 0}]}, "structure": {"cell": {"a": 5.78, "b": 5.972, "c": 6.701, "alpha": 66.39, "beta": 82.69, "gamma": 62.31}, "sites": [["K", "1a", 0, 0, 0], ["Hg", "1f", 0.5, 0, 0.5], ["Ru", "2i", 0.1852, 0.5602, 0.7036], ["O", "2i", 0.1327, 0.3116, 0.2164], ["O", "2i", 0.1483, 0.6973, 0.4205], ["O", "2i", 0.3576, 0.2086, 0.7777], ["O", "2i", 0.3587, 0.7043, 0.7622]], "relaxed_in": "r²SCAN", "starting_structure": "a calculated one from the Alexandria database"}, "ground_state": {"method": "r²SCAN", "program": "dft", "energy_above_hull_meV_per_atom": 90}, "notes_on_the_results": {"notes": ["By their coarse meshes of k-points, the list's energies can be several meV off.", "The crystal's relaxation began in space group C2/m with 12 atoms in the primitive cell, and didn't keep that symmetry.", "Spins are parallel out to 4.13 Å, and opposed in half of the Ru–Ru pairs at 4.22 Å and in all at 4.38 Å. The spins form (110) layers 2.4 Å apart, two up and two down.", "This is the lowest state found from 13 collinear starts. The list's distances and energies, per Ru, are from rougher runs with fewer k-points, on the structure to which parallel spins first relaxed. With the two compared states relaxed and with the full k-points, this state lies 58 meV per Ru below parallel spins. The list leaves out further states, from −15.3 up.", "Parallel spins gain 10.7 meV per Ru by a distortion that changes the crystal's symmetry, to which an opposed order led, and the comparison allows for that.", "Without a U, the gap in r²SCAN of a compound with moments on an open d shell can be several times too narrow."]}}